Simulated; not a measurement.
{"formula": "LaPt4In", "space_group": "F-43m", "property": "orbital make-up of the electronic states", "method": {"name": "r²SCAN, with Löwdin's projections of the states", "program": "our DFT code", "known_error": "In our tests on 61 crystals, our DFT code and VASP agreed within 0.05 eV on a centre and 1 point on a share nine times in ten, but another choice of orbitals often changes a share by 10 to 60% of itself, and typically moves a centre by 0.1 eV, or by 0.3 for an early metal's d and 0.7 for a metal's p."}, "notes": ["Our DFT code projects the states on free atoms' orbitals, made orthogonal by Löwdin's method, and our own script averages over energy, so counts and shares are approximate.", "A shell's centre is the mean energy of the middle 80% of its filled states, over all its element's atoms, and its marks are the means around their 10% and 90% points. Its count includes its share of the bonds, so a formally empty shell has one too.", "Energies are from the Fermi level, and states are counted down to −12 eV, or −17 for La 5d, In 5s and In 5p. A shell may have gaps between its marks, so its centre is a mean and needn't be a level. Weight in a distant band can pull a mark far out, and the centre too.", "Densities of states are of both spins, and are converged to about 5%, except beside narrow peaks and in dips. Those at the Fermi level are averaged over about 0.1 eV, so beside a steep edge they take in its tail.", "The rest of the states lies in shells that aren't named, such as most elements' outer s, or in no orbital, as between the atoms. Most metals' empty p shells aren't projected on, so their neighbours' counts and shares take in part of that weight.", "The d shell of La is wide enough to take in part of the neighbours' states, so its weight in the filled states and at the Fermi level can be too high.", "The f shell of La is empty in the free atom, so its count is mixed in from other states, and its weight in the filled states and at the Fermi level depends much on the projection.", "These states are calculated without spin–orbit coupling, which would split In 5p and Pt 5d."], "values": {"filled_shells": {"La 5d": {"electrons_per_atom": 2.3, "centre_eV": -3.67, "lower_mark_eV": -6.6, "upper_mark_eV": -1.2}, "La 4f": {"electrons_per_atom": 0.3, "centre_eV": -2.29, "lower_mark_eV": -4.9, "upper_mark_eV": -0.5}, "Pt 5d": {"electrons_per_atom": 8.9, "centre_eV": -3.42, "lower_mark_eV": -5.7, "upper_mark_eV": -1.4}, "In 5s": {"electrons_per_atom": 1.3, "centre_eV": -5.36, "lower_mark_eV": -7.8, "upper_mark_eV": -1.1}, "In 5p": {"electrons_per_atom": 1.7, "centre_eV": -4.07, "lower_mark_eV": -6.6, "upper_mark_eV": -1.0}}, "states_at_the_fermi_level_per_eV_per_atom": 0.47, "mean_states_per_eV_per_atom_in_ranges_from_the_fermi_level": {"−1.5 to 0 eV": 0.61, "−0.3 to 0 eV": 0.37, "0 to 0.3 eV": 0.46, "0 to 1.5 eV": 0.46}, "shares_at_the_fermi_level_percent": {"Pt 5d": 53, "In 5p": 19, "La 5d": 9, "La 4f": 2, "In 5s": 1, "the rest": 15}, "states_at_the_fermi_level_per_eV_per_atom_of_its_element": {"La 5d": 0.27, "La 4f": 0.064, "Pt 5d": 0.38, "In 5s": 0.029, "In 5p": 0.55}}, "structure": {"cell": {"a": 7.698}, "sites": [["La", "4a", 0, 0, 0], ["Pt", "16e", 0.6242, 0.6242, 0.6242], ["In", "4c", 0.25, 0.25, 0.25]], "relaxed_in": "r²SCAN", "starting_structure": "a calculated one from the Materials Project"}, "ground_state": {"method": "r²SCAN", "program": "our DFT code", "energy_above_hull_meV_per_atom": 0, "magnetic_order": "none"}, "notes_on_the_results": {"notes": ["Within 1.5 eV of the Fermi level the density of states, per eV and atom and averaged over about 0.1 eV, is highest (1.44) at the lower end of that range. Within 1.5 eV of the Fermi level it is lowest (0.27) at the upper end of that range."]}, "run_times": {"this_property": ["Our DFT code, r²SCAN single point with density of states (6 atoms, 8×8×8 k-mesh, 15×15×15 k-mesh for the density of states): 54 s on 4 vCPUs (AMD EPYC)."]}}